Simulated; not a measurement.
{"formula": "Ca8AsP3I4", "space_group": "R-3m", "property": "point defect", "of": {"defect": "I on As's site"}, "method": {"name": "r²SCAN+rVV10 supercell at one k-point, searched from several starting structures in PBEsol, corrected for its size, and set against HSE06's band edges", "program": "VASP 6.6.1, with our DFT code for the band edges and the permittivity, and pydefect 0.10.1 for the correction"}, "notes": ["Charges from +2 to 0 were calculated, in a supercell of 64 atoms whose images lie 12.4 Å apart. There, at one mean-value k-point, away from Γ, VASP relaxed nine defect structures with PBEsol, and then, with r²SCAN+rVV10, the best at each charge that the defect held. A relaxation stops, often at its first step in the second functional, once it is predicted to gain under 4 meV more in the first or 8 meV in the second, and that gain is counted. One that runs out of steps may have up to 50 meV left. The size correction (after Kumagai and Oba) uses a static permittivity of 9.9 to 11.7 by axis.", "Only the nearest neighbours are listed, so longer bonds may be left out.", "The remaining notes are on the crystal's structure and ground state.", "The gap in r²SCAN+rVV10 is typically 20 to 30% too narrow, by our tests."], "caution": "Some of these results are doubtful; see the notes after them.", "values": {"host_band_gap_eV": 2.27, "stable_charges": [2, 1, 0], "further_charges_may_be_stable": true, "transition_levels": [{"charges": "+2/+1", "above_valence_band_eV": 2.09, "below_conduction_band_eV": 0.17}, {"charges": "+1/0", "above_valence_band_eV": null, "below_conduction_band_eV": null}], "formation_energy_with_fermi_level_at_valence_band_top_eV": {"+2": -2.77, "+1": -0.68, "0": null}, "formation_energy_with_fermi_level_in_mid_gap_eV": -0.51, "growth_for_these_energies": {"favours_the_defect": "most", "chemical_potentials_from_elements_at_0_K_eV": {"I": -2.87, "As": -3.74}, "in_equilibrium_with": ["elemental Ca", "solid Ca₂AsI from the Materials Project", "solid Ca₃AsI₃ from the Materials Project"]}, "opposite_growth": {"chemical_potentials_from_elements_at_0_K_eV": {"I": -2.12, "As": -0.7}, "in_equilibrium_with": ["solid Ca₂AsI from the Materials Project", "solid Ca₂PI from the Materials Project", "solid CaP from the Materials Project"], "adds_to_formation_energy_eV": 2.28}, "unpaired_electrons": {"+2": 0, "+1": 1}}, "structure": {"cell": {"a": 8.6, "c": 22.118}, "sites": [["Ca", "6c", 0, 0, 0.2697], ["Ca", "18h", 0.1648, 0.8352, 0.6026], ["As", "3a", 0, 0, 0], ["P", "9e", 0.5, 0, 0], ["I", "3b", 0, 0, 0.5], ["I", "9d", 0.5, 0, 0.5]], "relaxed_in": "r²SCAN+rVV10", "starting_structure": "a calculated one from the Alexandria database"}, "ground_state": {"method": "r²SCAN+rVV10", "program": "our DFT code", "energy_above_hull_meV_per_atom": 1, "magnetic_order": "none"}, "notes_on_the_results": {"notes": ["Aligned by the mean electrostatic potential, HSE06's valence-band top lies 0.25 eV below r²SCAN+rVV10's, and its conduction-band bottom 0.19 eV above r²SCAN+rVV10's, whose gap is 1.83 eV with the supercell's settings. These values leave out spin–orbit coupling, which narrows the ground state's gap by 0.06 eV. Unless it is said below, a deep level stays put while those edges move, so its depth changes by that edge's shift.", "The level (+1/0) isn't given: a further electron may well be held like the one before it, but this method can't show how deeply. It isn't known whether the defect can turn negative. At a charge of +1 the electron has a wide orbital made of the band's own states, so that electron's energy is counted from the conduction-band bottom, and moves with it from r²SCAN to HSE06.", "At a charge of +2, it has 6 Ca at 3.13 Å, where As had 6 Ca at 2.88 Å. At a charge of +1, with one unpaired electron, it has 6 Ca at 3.13 Å, where As had 6 Ca at 2.88 Å.", "The following capture's numbers are only for information, and aren't settled, since a carrier has a wide orbital, which so small a cell confines. At a charge of +1 the defect can capture a hole from the valence-band top, which frees 2.09 eV. The atoms then move, by 0.4 amu^½ Å in mass-weighted distance, and give 0.13 eV to phonons, so the emission peaks at 1.96 eV. Of that relaxation, 0.11 eV is the correction for the cell's size, mostly for the ions' polarisation beyond it. The motion and its forces are only those within the cell. They relax too little within the cell for the phonons' energy to be told from noise, but by a classical estimate the band is 0.20 eV wide at half its height at 300 K. As it came, that energy is 31 meV, for a Huang–Rhys factor of 4.4, which is only for information. The two states' parabolas cross 7.1 eV up, which is the classical barrier to capture without light. Any error in HSE06's gap passes into these energies.", "These numbers aren't settled, and are only for information. With the Fermi level at the valence-band top, the formation energy came out at 1.53 eV or less at a charge of 0. A bound isn't a run's energy, but that of the next charge with a weakly bound carrier added.", "I₂ is taken as no richer than at 1000 K and 1 bar, and all else is at 0 K. With the Fermi level less than 1.39 eV above the valence-band top its energy is below zero, so it would form until it had pushed the Fermi level back."], "on_the_method": {"known_error": "This sort of defect wasn't checked systematically, but donors' levels deeper than 0.1 eV were 0.4 eV from measured ones on average, and anion vacancies' 0.6 eV; formation energies were 0.5 eV off for Schottky and Frenkel pairs, nearly all in halides, and a like calculation of neutral oxygen vacancies was 0.8 eV off."}}, "run_times": {"this_property": ["Our DFT code, r²SCAN single point, 2 runs (16 atoms): 11 s (25 k-points) and 24 s (108 k-points) on 4 vCPUs (Intel Xeon).", "Our DFT code, r²SCAN single point with band energies (16 atoms, 25 k-points, bands at 35 k-points): 10 s on 16 vCPUs (Intel Xeon).", "Our DFT code, r²SCAN single point with band energies, 2 runs (16 atoms): 10 s (25 k-points, bands at 3 k-points) and 22 s (50 k-points, bands at 4 k-points) on 4 vCPUs (Intel Xeon).", "Our DFT code, HSE06 single point (16 atoms, 25 k-points): 54 s on 16 vCPUs (Intel Xeon).", "Our DFT code, r²SCAN DFPT Γ-point phonons, permittivity and Born charges with their ground state (16 atoms, 50 k-points, further k-points of its own for the field's response): 1.8 min on 16 vCPUs (Intel Xeon).", "pydefect, finite-size charge corrections, 9 runs: 2 to 3 s each on 4 vCPUs (AMD EPYC), summing to 19 s.", "Its runs, timed or not, include those on the perfect crystal, and any on an element, but not those behind its hull of competing phases."]}}